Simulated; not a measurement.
{"material": "amorphous Al₂SiO₅", "defect": "C in place of O", "method": "These results are calculated by density functional theory, in the hybrid HSE06 unless a key names another functional. The film is modelled by 6 periodic cells, with no surface, which were chosen from 8 for a low energy, a wide gap and few dangling bonds. First the learned potential PET-MAD-S 1.6 quenched them from the melt at about 70 K/ps, with springs to keep hot anions from pairing. r²SCAN then aged each by keeping whichever of over 100 local disturbances lowered it, and r²SCAN+rVV10 relaxed it to zero stress. Plain r²SCAN then relaxed its atoms once more. Each site is a random O atom of a cell. The film only relaxes about the defect, and isn't melted or annealed with it, so an impurity that was there during growth may be bonded otherwise. Our plane-wave PAW DFT code relaxed each charge at fixed volume and spin, first in r²SCAN (500 eV) from distorted starts and from the neighbouring charges' structures, and then in HSE06 (450 eV) from the best of those, at the k-point (¼, ¼, ¼), with Γ too for the band edges. Spin–orbit coupling and zero-point motion are left out. Charged cells have Kumagai and Oba's correction, and vertical levels that of Gake et al., both in our own code, with the film's dielectric constants from perturbation theory in r²SCAN, at Γ in one to three of its cells.", "known_error": "In our tests, mostly on vacancies, H and main-group guests in oxides and nitrides, a site's thermodynamic level in HSE06 moved by 0.05 eV in VASP at the same structures (root mean square), by 0.2 in a cell four times as large, and by 0.2 with 60% more starts, which moved a mean of six sites by 0.1. Most hardly moved, and a few by 1 eV or more. Those starts moved HSE06's vertical levels by 0.4 eV, and formation energies in both HSE06 and r²SCAN by 0.2, apart from two sites in Si₃N₄. Where we compared them, HSE06's gaps of such cells lay from about 1.5 eV under measured ones (SiO₂ and AlN) to about 1 over (Nb₂O₅), so whether a level near an edge is in a real film's gap isn't settled.", "check_against_measurements": "In HSE06, eleven vertical levels in amorphous oxides were 0.9 eV from measured absorption, photoemission and detrapping energies (root mean square), which misses our bar of 0.6, though an absorption also has the attraction that these leave out. The error in a change was 1.2 eV, against 2.1 for predicting none. HSE06's thermodynamic levels in two silicate glasses failed against redox potentials in melts: under 80% of pairs were in order, and changes were worse than predicting none. A melt compensates each charge and these cells don't, and the errors follow the defect's charge, by about 1 eV for each unit.", "warnings": ["Some of these results are doubtful; see the notes after them."], "definitions": "A level is the Fermi level at which two relaxed charges are equal in energy, whatever barrier lies between them. A vertical level keeps the atoms of its first charge, and has no attraction between electron and hole. Each method's edges are its own highest filled and lowest empty levels of the same cell with nothing added. They can be tail states, and they and the film's own traps can lie on the miscoordinated atoms that a fast quench leaves. U is the level at which a charge gains an electron less that at which it loses one. It is given only at sites where every carrier is on or beside the defect, so its mean needn't be the difference of the mean levels. A carrier counts as spread if under about half of it lies in a sphere of 15 atoms' volume. So small a cell can't hold a shallow, hydrogen-like state. A state with no unpaired electron is spin-restricted. Each method has its own state of each charge, which is the lowest that it found, except that one with a spread carrier has to be 0.7 eV lower to count, and one with a carrier trapped elsewhere 0.5 eV. Charges that weren't tried can be lower, as the film itself can trap further carriers. A bond is any contact within 0.45 Å of the covalent radii's sum that no third atom bridges at over 80°. Formation energies have the Fermi level at the method's own valence edge, and exchange atoms with graphite and O₂ molecules. They leave out what the glass itself gained, where undoing the defect shows a gain. An atom's spin or share is that in its Voronoi cell.", "charges_tried": ["+2", "+1", "0", "−1", "−2"], "site": "3 of 6", "place_angstrom": [8.87, 1.14, 8.38], "bonds_of_the_O_that_was_there_in_r2scan": "Si at 1.61, Al at 1.75 Å", "the_host_cells_atoms_by_number_of_bonds_in_r2scan": {"Al": {"4": 16, "5": 12}, "O": {"2": 29, "3": 41}, "Si": {"4": 13, "5": 1}}, "structure_before_relaxing_made_from_the_r2scan_host": {"lattice_angstrom": [[10.836, -0.052, -0.068], [-0.042, 11.033, 0.379], [-0.039, 0.373, 11.604]], "positions_angstrom": {"Al1": [4.49, 10.91, 2.69], "Al2": [7.6, 1.71, 7.31], "Al3": [3.92, 1.87, 10.89], "Al4": [9.33, 0.58, 4.63], "Al5": [1.07, 10.72, 7.01], "Al6": [8.08, 1.33, 10.91], "Al7": [3.64, 9.95, 5.71], "Al8": [3.08, 2.95, 3.03], "Al9": [7.51, 7.66, 7.08], "Al10": [2.18, 7.51, 7.16], "Al11": [1.83, 11.22, 3.83], "Al12": [6.96, 8.62, 1.97], "Al13": [2.19, 4.21, 10.55], "Al14": [5.76, 9.87, 7.3], "Al15": [10.49, 7.97, 8.12], "Al16": [3.35, 7.99, 3.95], "Al17": [9.15, 9.67, 6.65], "Al18": [6.52, 4.99, 7.15], "Al19": [3.69, 4.76, 7.68], "Al20": [0.63, 6.58, 3.05], "Al21": [6.01, 3.89, 3.07], "Al22": [1.27, 1.67, 9.15], "Al23": [0.73, 4.82, 7.98], "Al24": [4.48, 9.98, 11.96], "Al25": [3.67, 1.08, 7.48], "Al26": [9.79, 9.84, 0.86], "Al27": [8.98, 8.54, 3.68], "Al28": [6.01, 0.95, 4.86], "O29": [10.24, 7.44, 3.68], "O30": [5.06, 4.54, 6.18], "O31": [5.78, 8.12, 7.89], "O32": [2.93, 9.26, 12.14], "O33": [4.68, 3.32, 11.36], "O34": [6.28, 11.39, 8.22], "O35": [3.66, 9.77, 3.82], "O36": [6.63, 1.58, 10.04], "O37": [5.32, 7.27, 10.34], "O38": [10.09, 2.98, 1.81], "O39": [1.07, 9.0, 7.48], "O40": [0.77, 4.08, 6.37], "O41": [5.44, 10.29, 5.57], "O42": [0.46, 4.22, 11.29], "O43": [1.55, 10.29, 2.42], "O44": [3.02, 5.22, 11.67], "O45": [6.98, 7.52, 0.69], "O46": [7.69, 6.14, 8.09], "O47": [8.68, 1.22, 3.03], "O48": [7.25, 7.9, 3.64], "O49": [4.18, 0.28, 0.52], "O50": [7.74, 1.16, 5.55], "O51": [2.31, 2.41, 10.42], "O52": [10.23, 0.45, 0.96], "O53": [0.27, 0.42, 9.72], "O54": [9.72, 9.72, 8.47], "O55": [9.01, 9.88, 4.8], "O56": [10.26, 11.16, 6.45], "O57": [3.3, 7.43, 8.5], "O58": [2.97, 8.24, 5.68], "O59": [4.37, 3.88, 2.26], "O60": [5.69, 5.25, 0.71], "O61": [5.45, 10.11, 10.52], "O62": [1.9, 0.93, 7.68], "O63": [3.3, 1.22, 3.03], "O64": [0.28, 3.15, 8.94], "O65": [5.45, 9.47, 1.87], "O66": [0.24, 5.54, 1.71], "O67": [1.48, 5.52, 4.14], "O68": [8.82, 10.72, 10.93], "O69": [1.76, 3.27, 1.99], "O70": [2.75, 5.69, 6.45], "O71": [9.67, 4.9, 9.25], "O72": [4.7, 1.49, 6.03], "O73": [7.65, 5.92, 10.69], "O74": [6.75, 6.55, 5.87], "O75": [0.23, 9.13, 12.43], "O76": [4.26, 1.16, 9.24], "O77": [7.45, 0.59, 0.84], "O78": [3.0, 3.52, 4.79], "O79": [11.04, 1.0, 3.51], "O80": [6.07, 0.63, 3.05], "O81": [3.57, 3.02, 7.27], "O82": [3.94, 10.32, 7.51], "O83": [6.73, 5.32, 3.59], "O84": [9.31, 7.89, 6.76], "O85": [5.51, 2.81, 4.39], "O86": [8.62, 9.25, 2.06], "O87": [2.08, 10.88, 5.56], "O88": [7.45, 9.45, 6.97], "O89": [6.99, 2.94, 2.04], "O90": [9.55, 7.43, 9.52], "O91": [2.03, 7.73, 2.71], "O92": [0.68, 6.58, 7.8], "O93": [9.08, 2.73, 10.78], "O94": [2.31, 4.74, 8.9], "O95": [7.19, 3.38, 7.35], "O96": [5.13, 5.57, 8.38], "O97": [4.78, 7.05, 3.93], "Si98": [5.76, 0.45, 9.37], "Si99": [4.46, 3.11, 5.73], "Si100": [4.83, 7.16, 8.81], "Si101": [6.31, 6.68, 4.28], "Si102": [10.15, 1.42, 2.19], "Si103": [8.62, 6.16, 9.44], "Si104": [10.14, 3.61, 10.1], "Si105": [9.62, 10.96, 9.47], "Si106": [6.41, 6.71, 11.4], "Si107": [1.71, 8.96, 1.54], "Si108": [1.9, 4.72, 5.42], "Si109": [0.46, 4.01, 1.42], "Si110": [4.44, 4.26, 0.63], "Si111": [7.24, 1.39, 2.17], "C112": [8.87, 1.14, 8.38]}}, "gap_in_hse06_ev": 5.9, "gap_in_r2scan_ev": 4.75, "levels": [{"charges": "+2/+1", "above_valence_edge_in_hse06_ev": 3.28, "below_conduction_edge_in_hse06_ev": 2.63, "above_valence_edge_in_r2scan_ev": 2.11}, {"charges": "+1/0", "above_valence_edge_in_hse06_ev": 1.77, "below_conduction_edge_in_hse06_ev": 4.13, "above_valence_edge_in_r2scan_ev": 0.95}, {"charges": "0/−1", "above_valence_edge_in_hse06_ev": 2.96, "below_conduction_edge_in_hse06_ev": 2.94, "above_valence_edge_in_r2scan_ev": 1.88}, {"charges": "−1/−2", "above_valence_edge_in_hse06_ev": 3.83, "below_conduction_edge_in_hse06_ev": 2.07, "above_valence_edge_in_r2scan_ev": 3.03}, {"charges": "+2/0", "above_valence_edge_in_hse06_ev": 2.52, "below_conduction_edge_in_hse06_ev": 3.38, "above_valence_edge_in_r2scan_ev": 1.53}], "vertical_levels": [{"from_charge": "+1", "to_charge": "+2", "above_valence_edge_in_hse06_ev": -0.53, "below_conduction_edge_in_hse06_ev": 6.43, "notes_on_hse06": ["Here it lies within the valence band."]}, {"from_charge": "+1", "to_charge": "0", "above_valence_edge_in_hse06_ev": 4.64, "below_conduction_edge_in_hse06_ev": 1.26}, {"from_charge": "−1", "to_charge": "0", "above_valence_edge_in_hse06_ev": 0.58, "below_conduction_edge_in_hse06_ev": 5.32}, {"from_charge": "−1", "to_charge": "−2", "above_valence_edge_in_hse06_ev": 5.37, "below_conduction_edge_in_hse06_ev": 0.53}, {"from_charge": "−2", "to_charge": "−1", "above_valence_edge_in_hse06_ev": 2.12, "below_conduction_edge_in_hse06_ev": 3.78}], "u_by_charge_in_hse06_ev": {"+1": -1.5, "0": 1.19, "−1": 0.87}, "states_in_hse06": [{"charge": "+2", "unpaired_electrons": 0, "carriers": "on or beside the defect", "lowest_of_the_charges_tried_at_fermi_levels": "below 2.52 eV", "formation_energy_in_r2scan_ev": 4.49, "correction_included_in_hse06_ev": 0.95, "bonds_of_the_added_C": "O at 1.50, O at 1.51, Si at 1.93, Al at 2.05 Å", "new_bonds_between_anions": ["O34–C112 at 1.51 Å", "O36–C112 at 1.49 Å"], "unpaired_electrons_tried_in_either_method": [0, 2], "starts": {"HSE06": 1, "r²SCAN": 14}, "largest_force_ev_per_angstrom": 0.02, "relaxed_positions_of_atoms_that_moved_over_0.15_angstrom": {"Al1": [4.46, 11.03, 2.79], "Al2": [7.5, 2.14, 6.91], "Al3": [3.69, 1.71, 11.01], "Al4": [9.44, 0.58, 4.52], "Al6": [8.55, 1.15, 11.16], "Al7": [3.56, 10.1, 5.75], "Al12": [6.8, 8.58, 2.19], "Al17": [9.14, 9.63, 6.49], "Al18": [6.65, 5.19, 7.25], "Al19": [3.85, 4.74, 7.63], "Al22": [0.97, 1.89, 9.02], "Al23": [1.02, 4.87, 7.76], "Al24": [4.53, 9.79, 12.29], "Al25": [3.67, 1.13, 7.74], "Al26": [9.75, 9.51, 0.84], "Al28": [6.2, 1.04, 4.79], "O30": [5.2, 4.51, 6.32], "O32": [2.96, 9.11, 12.3], "O33": [4.61, 3.1, 11.38], "O34": [6.51, 10.89, 8.6], "O35": [3.47, 9.88, 3.87], "O36": [7.23, 1.29, 9.72], "O37": [5.11, 7.44, 10.33], "O38": [10.21, 2.81, 1.61], "O40": [0.94, 3.95, 6.28], "O41": [5.33, 10.54, 5.54], "O44": [3.11, 5.15, 11.56], "O45": [6.0, 7.57, 1.05], "O46": [7.67, 6.4, 8.31], "O47": [8.7, 1.15, 2.88], "O49": [4.04, 0.16, 0.63], "O50": [7.93, 1.3, 5.33], "O51": [2.15, 2.35, 10.32], "O52": [9.99, 0.26, 0.84], "O53": [-0.25, 0.71, 9.05], "O54": [9.42, 9.53, 8.37], "O55": [9.13, 9.87, 4.67], "O58": [2.96, 8.37, 5.77], "O60": [5.82, 5.05, 0.31], "O61": [5.62, 10.12, 10.98], "O64": [0.16, 3.59, 8.88], "O65": [5.44, 9.63, 2.22], "O67": [1.62, 5.45, 4.1], "O68": [8.9, 10.48, 10.92], "O71": [8.94, 4.89, 10.03], "O72": [5.7, 1.79, 6.46], "O73": [7.66, 6.98, 10.91], "O75": [0.27, 8.96, 12.47], "O76": [4.46, 1.12, 9.42], "O77": [7.3, 0.81, 0.67], "O78": [3.2, 3.51, 4.79], "O81": [3.69, 2.85, 7.18], "O82": [4.02, 10.54, 7.52], "O83": [6.6, 5.33, 3.71], "O86": [8.52, 9.0, 1.99], "O87": [2.02, 11.01, 5.63], "O88": [7.4, 9.49, 6.66], "O89": [7.13, 3.05, 2.1], "O90": [9.89, 7.26, 9.52], "O92": [0.73, 6.59, 7.63], "O93": [9.49, 2.44, 10.61], "O94": [2.48, 4.64, 8.82], "O95": [7.63, 3.78, 7.26], "O97": [4.77, 7.18, 4.11], "Si98": [5.87, 0.3, 9.66], "Si99": [4.71, 3.07, 5.81], "Si102": [10.16, 1.29, 2.08], "Si103": [8.57, 6.43, 9.7], "Si104": [10.07, 3.81, 10.17], "Si105": [9.25, 10.79, 9.31], "Si106": [6.14, 6.93, 11.44], "Si108": [2.06, 4.63, 5.36], "Si110": [4.51, 4.14, 0.51], "C112": [7.74, 0.78, 8.42]}}, {"charge": "+1", "unpaired_electrons": 1, "carriers": "on or beside the defect", "formation_energy_in_r2scan_ev": 6.6, "correction_included_in_hse06_ev": 0.28, "bonds_of_the_added_C": "O at 1.51, Si at 1.90, Al at 2.00 Å", "new_bonds_between_anions": ["O56–C112 at 1.51 Å"], "atoms_with_most_spin": [{"atom": "C112", "spin": 0.79}], "unpaired_electrons_tried_in_either_method": [1, 3], "starts": {"HSE06": 1, "r²SCAN": 17}, "largest_force_ev_per_angstrom": 0.015, "relaxed_positions_of_atoms_that_moved_over_0.15_angstrom": {"Al5": [1.2, 10.68, 7.17], "Al6": [8.3, 1.18, 10.98], "Al12": [6.84, 8.67, 2.17], "Al15": [10.51, 7.72, 8.07], "Al17": [9.15, 9.51, 6.76], "Al22": [1.1, 1.73, 9.14], "Al23": [0.94, 4.76, 7.79], "Al26": [9.8, 9.68, 0.94], "O35": [3.55, 9.87, 3.84], "O36": [7.11, 1.5, 9.76], "O37": [5.06, 7.39, 10.37], "O40": [0.88, 3.97, 6.24], "O45": [6.35, 7.6, 0.96], "O48": [7.25, 7.96, 3.81], "O52": [10.12, 0.3, 1.05], "O53": [0.49, 0.18, 9.64], "O54": [9.7, 9.34, 8.62], "O55": [9.23, 9.85, 4.96], "O56": [10.03, 11.27, 6.88], "O60": [5.8, 5.12, 0.42], "O61": [5.57, 10.27, 10.63], "O64": [0.17, 3.43, 8.88], "O65": [5.43, 9.66, 2.01], "O68": [8.96, 10.56, 10.93], "O71": [8.82, 4.56, 10.01], "O73": [7.64, 6.79, 10.72], "O76": [4.41, 1.27, 9.24], "O84": [9.24, 7.74, 6.79], "O90": [9.95, 6.81, 9.44], "O92": [0.73, 6.48, 7.54], "O93": [9.64, 2.18, 10.59], "Si98": [5.91, 0.53, 9.36], "Si103": [8.55, 6.11, 9.6], "Si105": [9.83, 10.69, 9.5], "Si106": [6.2, 6.91, 11.42], "Si110": [4.51, 4.17, 0.51], "C112": [9.36, 0.81, 7.7]}}, {"charge": "0", "unpaired_electrons": 0, "carriers": "on or beside the defect", "lowest_of_the_charges_tried_at_fermi_levels": "above 2.52 eV and below 2.96 eV", "formation_energy_in_r2scan_ev": 7.55, "bonds_of_the_added_C": "O at 1.59, Si at 1.91, Si at 1.92, Al at 1.97 Å", "new_bonds_between_anions": ["O36–C112 at 1.59 Å"], "other_minima": [{"uncorrected_energy_over_this_in_hse06_ev": 0.86, "unpaired_electrons": 2}], "unpaired_electrons_tried_in_either_method": [0, 2], "starts": {"HSE06": 2, "r²SCAN": 25}, "largest_force_ev_per_angstrom": 0.028, "relaxed_positions_of_atoms_that_moved_over_0.15_angstrom": {"Al2": [7.54, 1.8, 7.11], "Al6": [8.55, 1.27, 11.26], "Al26": [9.88, 9.69, 0.92], "O33": [4.96, 3.16, 11.46], "O36": [7.43, 1.34, 9.72], "O42": [0.6, 4.35, 11.4], "O44": [3.26, 5.09, 11.5], "O52": [10.04, 0.45, 0.9], "O61": [5.68, 10.25, 10.61], "O64": [0.22, 2.98, 8.75], "O66": [0.15, 5.51, 1.88], "O67": [1.64, 5.7, 4.21], "O68": [8.96, 10.58, 11.03], "O69": [1.76, 3.35, 2.13], "O71": [9.49, 4.62, 8.88], "O76": [4.62, 1.31, 9.3], "O77": [7.31, 0.7, 0.76], "O90": [9.63, 7.19, 9.47], "O93": [9.21, 2.82, 10.86], "O95": [7.11, 3.45, 7.24], "Si98": [6.05, 0.48, 9.34], "Si103": [8.63, 5.98, 9.34], "Si104": [9.54, 3.0, 9.33], "Si110": [4.6, 4.15, 0.59], "C112": [8.64, 1.44, 8.7]}}, {"charge": "−1", "unpaired_electrons": 1, "carriers": "on or beside the defect", "lowest_of_the_charges_tried_at_fermi_levels": "above 2.96 eV and below 3.83 eV", "formation_energy_in_r2scan_ev": 9.44, "correction_included_in_hse06_ev": 0.21, "bonds_of_the_added_C": "Si at 1.83, Si at 1.85, Al at 1.93 Å", "atoms_with_most_spin": [{"atom": "C112", "spin": 0.77}], "unpaired_electrons_tried_in_either_method": [1], "starts": {"HSE06": 1, "r²SCAN": 20}, "largest_force_ev_per_angstrom": 0.011, "relaxed_positions_of_atoms_that_moved_over_0.15_angstrom": {"Al2": [7.52, 1.76, 7.2], "O33": [4.88, 3.17, 11.47], "O42": [0.57, 4.4, 11.4], "O44": [3.22, 5.13, 11.54], "O45": [7.09, 7.43, 0.63], "O53": [0.4, 0.33, 9.75], "O66": [0.13, 5.55, 1.88], "O67": [1.56, 5.67, 4.23], "O69": [1.73, 3.38, 2.12], "O71": [9.53, 4.61, 8.81], "O73": [7.69, 5.77, 10.59], "O90": [9.62, 7.17, 9.45], "O95": [7.05, 3.41, 7.26], "Si103": [8.64, 5.95, 9.3], "Si104": [9.61, 2.98, 9.22], "Si106": [6.52, 6.61, 11.35], "Si110": [4.56, 4.17, 0.6], "C112": [9.03, 1.47, 8.35]}}, {"charge": "−2", "unpaired_electrons": 0, "lowest_of_the_charges_tried_at_fermi_levels": "above 3.83 eV", "formation_energy_in_r2scan_ev": 12.46, "correction_included_in_hse06_ev": 0.92, "bonds_of_the_added_C": "Si at 1.79, Si at 1.79, Al at 1.89, Al at 2.28 Å", "unpaired_electrons_tried_in_either_method": [0], "starts": {"HSE06": 1, "r²SCAN": 9}, "largest_force_ev_per_angstrom": 0.02, "relaxed_positions_of_atoms_that_moved_over_0.15_angstrom": {"Al6": [8.06, 1.39, 10.7], "Al19": [3.57, 4.77, 7.79], "Al23": [0.61, 4.78, 8.08], "O30": [5.07, 4.62, 6.0], "O33": [4.86, 3.24, 11.49], "O36": [6.36, 1.44, 10.22], "O42": [0.58, 4.39, 11.43], "O44": [3.19, 5.17, 11.56], "O45": [7.12, 7.45, 0.59], "O53": [0.41, 0.31, 9.76], "O61": [5.31, 9.99, 10.43], "O66": [0.13, 5.57, 1.89], "O67": [1.48, 5.63, 4.28], "O69": [1.74, 3.4, 2.15], "O71": [9.54, 4.61, 8.79], "O73": [7.69, 5.76, 10.57], "O77": [7.6, 0.66, 0.76], "O90": [9.61, 7.17, 9.44], "O93": [9.0, 2.9, 10.78], "O95": [7.03, 3.4, 7.25], "Si103": [8.64, 5.93, 9.29], "Si104": [9.57, 2.95, 9.29], "Si106": [6.53, 6.62, 11.33], "C112": [8.89, 1.45, 8.58]}}], "notes_on_the_results": {"warnings": ["HSE06 often shares a hole between two O in silica, as at five of our six sites of Al there, where spin resonance finds it on one."]}}